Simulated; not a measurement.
{"formula": "Mg2InSbN4", "space_group": "Pmn2_1", "property": "point defect", "of": {"defect": "C on N's site", "site": ["N", "2a", 0, 0.349, 0.1022]}, "method": {"name": "DD-RSH-CAM supercell at one k-point, with the atoms held where r²SCAN left them after a search in PBEsol, and corrected for its size", "program": "VASP 6.6.1, with our DFT code for the band gap and the permittivities, and pydefect 0.10.1 for the correction", "known_error": "Four deep acceptors' levels were 0.4 to 1.2 eV deeper than measured."}, "notes": ["The remaining notes are on the crystal's structure and ground state.", "The gap in r²SCAN is typically 20 to 30% too narrow, by our tests."], "caution": "Some of these results are doubtful; see the notes after them.", "structure": {"cell": {"a": 6.831, "b": 5.943, "c": 5.486}, "sites": [["Mg", "4b", 0.2492, 0.167, 0], ["In", "2a", 0, 0.3351, 0.4989], ["Sb", "2a", 0, 0.6701, 0.9952], ["N", "2a", 0, 0.349, 0.1022], ["N", "2a", 0, 0.6779, 0.632], ["N", "4b", 0.2355, 0.8337, 0.1177]], "relaxed_in": "r²SCAN", "starting_structure": "a calculated one from the Alexandria database"}, "values": {"host_band_gap_eV": 2.7, "stable_charges": null, "transition_levels": [{"charges": "+3/+2", "above_valence_band_eV": 1.4, "below_conduction_band_eV": 1.29}, {"charges": "+2/0", "above_valence_band_eV": null, "below_conduction_band_eV": null}, {"charges": "0/-1", "above_valence_band_eV": 2.21, "below_conduction_band_eV": 0.48}]}, "ground_state": {"method": "r²SCAN", "program": "our DFT code", "energy_above_hull_meV_per_atom": 7, "magnetic_order": "none"}, "notes_on_the_results": {"notes": ["Charges from +3 to −1 were calculated, in a supercell of 64 atoms whose images lie 10.6 Å apart. There, at one mean-value k-point, away from Γ, VASP relaxed 20 defect structures with PBEsol, and then, with r²SCAN, the best at each charge that the defect held. A relaxation stops, often at its first step in the second functional, once it is predicted to gain under 4 meV more in the first or 8 meV in the second, and that gain is counted. One that runs out of steps may have up to 50 meV left. The size correction (after Kumagai and Oba) uses a static permittivity of 8.4 to 10.4 by axis. Of three sites it is on the one that is lowest at a charge of −1, by 0.02 and 0.13 eV in PBEsol. Its other charges were started only there, and on another site its levels may differ.", "VASP then ran DD-RSH-CAM on five of the defect's structures and on the perfect cell, with the atoms held. Those are the states that were stable in r²SCAN or might become so, and the hybrid hasn't tested any other charge. The valence-band top is the perfect cell's highest level, moved by r²SCAN's step from its k-point to the true top, and the gap of 2.7 eV is DD-RSH-CAM's by our DFT code. These values leave out spin–orbit coupling, which hardly changes the ground state's gap. DD-RSH-CAM's share of exact exchange falls from 100% at short range to 18% at long range, which is the inverse of the crystal's electronic permittivity, and is half way between at 0.4 Å.", "The study in r²SCAN has these doubts. The closed shell at a charge of +1 came out unstable beside a stable open one, from whose structure it wasn't started. So a lower form or spin of it may have been missed, and its energy and levels aren't settled. That charge may be the lowest in mid-gap, so the energy there isn't settled. The hybrid ran only on its structures, so a level beside a charge of +1 isn't settled here either.", "As the Fermi level rises through the gap, the defect's charge seems to go from +3 to +2, then 0, then −1. (+3/+2) lies 1.40 eV above the valence-band top and 1.29 eV below the conduction-band bottom. (+2/0) isn't settled, and came out 1.77 eV above the valence-band top and 0.93 eV below the conduction-band bottom. It takes more than one electron at once (negative U), and there the charge +1 lies 0.31 eV higher. (0/−1) lies 2.21 eV above the valence-band top and 0.48 eV below the conduction-band bottom.", "Counting from the valence-band top, the study from r²SCAN's energies, in HSE06's gap of 2.2 eV, has (+3/+2) at 1.04 eV; (+2/0) at 1.24 eV; (0/−1) at 1.83 eV. That puts (+3/+2) 1.21 eV, (+2/0) 1.01 eV and (0/−1) 0.41 eV below HSE06's conduction-band bottom. Not all of that study's levels are settled.", "At a charge of −1, it has 1 Sb at 2.02 Å, 2 Mg at 2.11 Å and 1 In at 2.16 Å, where N had 1 Sb at 2.00 Å, 2 Mg at 2.09 Å and 1 In at 2.18 Å. At a charge of 0, with one unpaired electron and 61% of the atoms' spin on one C, it has 1 Sb at 2.07 Å, 2 Mg at 2.19 Å and 1 In at 2.19 Å, where N had 1 Sb at 2.00 Å, 2 Mg at 2.09 Å and 1 In at 2.18 Å. At a charge of +2, with one unpaired electron and 61% of the atoms' spin on one N and one Sb, it has 1 N at 1.20 Å, where N had 1 Sb at 2.00 Å, 2 Mg at 2.09 Å and 1 In at 2.18 Å (of which 2 Mg are now 3.82 Å away, 1 In is now 5.09 Å away and 1 Sb is now 2.32 Å away), and lies 2.8 Å off the site, and one N atom has moved 0.7 Å away from the defect's site. At a charge of +3, it has 1 N at 1.18 Å, where N had 1 Sb at 2.00 Å, 2 Mg at 2.09 Å and 1 In at 2.18 Å (of which 2 Mg are now 3.70 Å away, 1 In is now 5.00 Å away and 1 Sb is now 2.30 Å away), and lies 2.6 Å off the site, and one Sb atom has moved 0.8 Å off its site.", "At a charge of +3, DD-RSH-CAM leaves a force of 1.9 eV/Å, net of any in the perfect cell, on an atom, so that state might gain up to some tenths of an eV by relaxing.", "At a charge of +2 and +3 it has moved so far that it is really an interstitial beside a vacancy. Only the nearest neighbours are listed, so longer bonds may be left out."]}, "run_times": {"this_property": ["Our DFT code, r²SCAN DFPT permittivity and Born charges with their ground state (16 atoms, 72 k-points, 336-point k-mesh for the density and further k-points of its own for the field's response): 92 s on 16 vCPUs (AMD EPYC).", "Our DFT code, RPA@r²SCAN dielectric matrix at one q-point with its ground state (16 atoms, 2 k-points, 929 empty bands, 150 eV screening cutoff): 16 s on 16 vCPUs (AMD EPYC).", "Our DFT code, DD-RSH-CAM single point (16 atoms, 54 k-points): 46 s on 16 vCPUs (AMD EPYC).", "Our DFT code, r²SCAN single point (16 atoms, 48 k-points): 11 s on 4 vCPUs (AMD EPYC).", "Our DFT code, HSE06 single point (16 atoms, 54 k-points): 61 s on 16 vCPUs (AMD EPYC).", "Our DFT code, r²SCAN single point with band energies (16 atoms, 108 k-points, bands at 4 k-points): 18 s on 4 vCPUs (AMD EPYC).", "Our DFT code, r²SCAN DFPT Γ-point phonons, permittivity and Born charges with their ground state (16 atoms, 72 k-points, 336-point k-mesh for the density and further k-points of its own for the field's response): 2.9 min on 16 vCPUs (AMD EPYC).", "pydefect, finite-size charge corrections, 25 runs: 2 to 3 s each on 4 vCPUs (AMD EPYC), summing to 63 s.", "Its runs, timed or not, include those on the perfect crystal, and the semilocal search for the defect's structures."]}}